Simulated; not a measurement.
{"formula": "Rb3AcPu2S6", "space_group": "C2/m", "property": "band gap", "method": {"name": "HSE06, without phonons or spin–orbit coupling", "program": "dft", "known_error": "We have no test on such magnets, and in our tests on four magnetic dioxides of actinides HSE06 missed the measured gap by 0.3 eV on average."}, "notes": ["The least direct gap is taken within one spin.", "Spin–orbit coupling, which is left out, splits a partly filled f shell, and may change this gap markedly.", "Coordinates of k are in the reciprocal axes of the conventional cell.", "The remaining notes are on the crystal's structure and ground state.", "A partly filled 5f shell has several states in r²SCAN, and a calculation can end in one that is up to 0.1 eV per atom above the lowest, with another gap and another ranking of the magnetic orders.", "r²SCAN puts the filled 5f levels of plutonium too high and the empty ones too low, so the real gap may be much wider than r²SCAN's.", "r²SCAN+rVV10 can choose the wrong magnetic order, or give one to a crystal that really has none."], "caution": "The crystal's structure or ground state is in some doubt; see the notes after the results.", "structure": {"cell": {"a": 7.398, "b": 12.727, "c": 7.981, "beta": 108.01}, "sites": [["Rb", "2a", 0, 0, 0], ["Rb", "4g", 0, 0.3355, 0], ["Ac", "2d", 0, 0.5, 0.5], ["Pu", "4h", 0, 0.1668, 0.5], ["S", "4i", 0.2187, 0, 0.6985], ["S", "8j", 0.2403, 0.3257, 0.6994]], "relaxed_in": "r²SCAN+rVV10", "starting_structure": "a calculated one from the Alexandria database"}, "values": {"band_gap_eV": 2.26, "gap_type": "indirect", "valence_top_at": "Γ", "conduction_bottom_at": "zone-boundary point k = (0, 1, 0)", "least_direct_gap_eV": 2.56, "least_direct_gap_at": "Γ", "band_gap_with_spin_orbit_eV": null}, "ground_state": {"method": "r²SCAN+rVV10", "program": "dft", "energy_above_hull_meV_per_atom": 8, "band_gap_eV": 0.75, "band_gap_with_spin_orbit_eV": 0.69, "magnetic_order": "ferromagnetic", "kind_of_order_is_decided_in_this_method": false}, "notes_on_the_results": {"notes": ["Both edges belong to the majority spin.", "HSE06 with spin–orbit coupling isn't set up here for magnets. The change that the coupling makes in r²SCAN+rVV10 would leave a gap of 2.20 eV, but what it does to this partly filled shell there needn't hold in HSE06.", "The remaining notes are on the crystal's structure and ground state.", "The ground state's moments on plutonium are the spins alone, without the orbital moments that spin–orbit coupling brings. The real moments on plutonium, and their order, may be quite different, or they may vanish.", "The magnetic order is undecided, since the lowest states are too close to rank with confidence.", "The gap depends on the order: in r²SCAN+rVV10 and on the same k-points, another state, with opposed spins and no net moment, has a gap that is 0.19 eV wider."]}, "run_times": {"this_property": ["HSE06 single point with band energies, 2 runs (12 atoms, 3×3×3 k-mesh, bands at 5 k-points, spin-polarised): 5.3 to 5.9 min each on 32 vCPUs (Intel Xeon).", "PBEsol+U single point, 2 runs (12 atoms, 8 k-points, spin-polarised): 23 to 41 s each on 4 vCPUs (Intel Xeon).", "PBEsol+U search for the lowest filling of the orbitals (12 atoms, 8 k-points, spin-polarised, light settings): 2.1 min on 4 vCPUs (Intel Xeon).", "Together these used 6.2 vCPU-hours."]}}